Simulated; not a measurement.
{"formula": "ScTaCoRu", "space_group": "P4mm", "property": "relaxed structure and formation energy", "method": {"name": "r²SCAN", "program": "dft", "known_error": "On magnetic metals in our tests, it missed measured formation enthalpies by 0.08 eV per atom and volumes by 2% on average. Its competing phases and elements may have used any of our builds. Put on one zero, their energies agreed within 0.13 meV per atom in nine of ten, but about one magnetic run in fifty ended in another state."}, "notes": ["A learned potential took the relaxation's first steps, and DFT finished it. No distortion of lower symmetry was looked for, except any that an order of spins or orbitals brings, so the crystal may be unstable against one.", "The values with spin–orbit coupling rest on a further run, with no atom moved and the spins started along c. All the others leave it out.", "The hull is built from a list of measured and predicted phases of these elements, in the same method. Most of those were relaxed by a learned potential and then loosely by DFT, which in a few left the potential's cell as it was.", "In our tests the cohesive energies of 22 transition metals missed by 0.4 eV per atom on average, and a compound carries its elements' errors in proportion.", "The states at the Fermi level are averaged over about 0.1 eV.", "Our list of phases has no other structure of this formula, so none was compared.", "r²SCAN puts the magnetic metals Cr, Fe and Co too low in energy beside many of their compounds, so one that has been made can seem unstable, most of all where that element is among its competing phases. In our tests, the formation energies of CoSb, Co₂P, Zr₂Co, HfCo₂, FeGe, FeSi and Cr₃Si lay about 0.1 to 0.2 eV per atom above measured ones, but those of Pt's alloys with Cr or Fe (CrPt₃, FePt, FePt₃ and Fe₃Pt) lay about as far below.", "r²SCAN can give a metal moments that are too large, or that the real one lacks, and can choose the wrong order."], "structure": {"cell": {"a": 3.133, "c": 6.37}, "sites": [["Sc", "1a", 0, 0, 0], ["Ta", "1a", 0, 0, 0.4914], ["Co", "1b", 0.5, 0.5, 0.2635], ["Ru", "1b", 0.5, 0.5, 0.7279]], "relaxed_in": "r²SCAN", "before_relaxation": {"source": "a calculated one from the Alexandria database", "space_group": "P4mm", "cell": {"a": 3.142, "c": 6.34}, "sites": [["Sc", "1a", 0, 0, 0], ["Ta", "1a", 0, 0, 0.4867], ["Co", "1b", 0.5, 0.5, 0.2643], ["Ru", "1b", 0.5, 0.5, 0.7305]]}}, "values": {"formation_energy_eV_per_atom": -0.457, "energy_above_hull_meV_per_atom": 21, "cohesive_energy_eV_per_atom": 6.21, "band_gap_eV": 0.0, "states_at_fermi_level_per_eV_per_atom": 0.5, "unenhanced_sommerfeld_coefficient_mJ_per_K2_per_mol_of_atoms": 1.17, "density_g_per_cm3": 10.25, "volume_Å3_per_atom": 15.63, "magnetic_order": "ferromagnetic", "kind_of_order_is_decided_in_this_method": true, "net_moment_μB_per_formula_unit": 1.1, "formation_energy_with_spin_orbit_eV_per_atom": -0.461, "band_gap_with_spin_orbit_eV": 0.0, "states_at_fermi_level_with_spin_orbit_per_eV_per_atom": 0.49, "dimensions_of_bonding": 3, "is_polar": true, "nearest_neighbours_Å": {"Ta–Co": 2.65, "Ta–Ru": 2.68, "Sc–Co": 2.78}, "neighbours": {"Sc": "4 Co at 2.78 Å, 4 Ru at 2.81 Å, 2 Ta at 3.13 and 3.24 Å and 4 Sc at 3.13 Å", "Ta": "4 Co at 2.65 Å, 4 Ru at 2.68 Å, 2 Sc at 3.13 and 3.24 Å and 4 Ta at 3.13 Å", "Co": "4 Ta at 2.65 Å, 4 Sc at 2.78 Å, 1 Ru at 2.96 Å and 4 Co at 3.13 Å", "Ru": "4 Ta at 2.68 Å, 4 Sc at 2.81 Å, 1 Co at 2.96 Å and 4 Ru at 3.13 Å"}, "lowest_mixture_of_other_formulas": [{"formula": "ScTaRu2", "space_group": "Fm-3m", "share_of_atoms": 0.5, "formation_energy_eV_per_atom": -0.68, "structure_is_from": "the Materials Project"}, {"formula": "Sc2TaCo3", "space_group": "Cmmm", "share_of_atoms": 0.375, "formation_energy_eV_per_atom": -0.3, "structure_is_from": "Alexandria"}, {"formula": "TaCo", "space_group": "Pm-3m", "share_of_atoms": 0.125, "formation_energy_eV_per_atom": -0.207, "structure_is_from": "the Materials Project"}], "energy_above_that_mixture_meV_per_atom": 21}, "notes_on_the_results": {"notes": ["The formation energy is relative to hcp Sc (ferromagnetic in r²SCAN, unlike the real metal; the moments lower that metal by about 40 meV per Sc atom), bcc Ta, ferromagnetic fcc Co (lower in r²SCAN than its usual form) and hcp Ru."]}, "run_times": {"relaxation_and_ground_state": ["The learned potential PET-OMat, first guess at the structure, which DFT may not use (4 atoms): 7 s on 4 vCPUs (Intel Xeon).", "r²SCAN single point, 9 runs: from 6 s (4 atoms, 150 k-points, spin-polarised) to 24 s (8 atoms, 256 k-points, spin-polarised, light settings) on 4 vCPUs (AMD EPYC), summing to 2.1 min.", "r²SCAN single point, 4 runs (spin-polarised): from 10 s (16 atoms, 128 k-points, light settings) to 87 s (16 atoms, 864 k-points) on 16 vCPUs (AMD EPYC), summing to 2.2 min.", "r²SCAN relaxation (4 atoms, 576 k-points, spin-polarised, 6 steps): 25 s on 4 vCPUs (AMD EPYC).", "r²SCAN relaxation, 5 runs (spin-polarised): from 19 s (8 atoms, 300 k-points, 6 steps) to 2.2 min (16 atoms, 864 k-points, 4 steps) on 16 vCPUs (AMD EPYC), summing to 4.3 min.", "r²SCAN single point with band energies (4 atoms, 3,456 k-points, bands at 306 k-points, spin-polarised): 16 s on 16 vCPUs (AMD EPYC).", "r²SCAN single point with density of states (4 atoms, 2,250 k-points, spin-polarised): 48 s on 4 vCPUs (AMD EPYC).", "r²SCAN+SOC single point with density of states (4 atoms, 2,250 k-points): 29 s on 16 vCPUs (AMD EPYC).", "Together these used 2.2 vCPU-hours."]}}